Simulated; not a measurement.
{"formula": "Ba6PtS5", "space_group": "C2/m", "property": "effective masses", "method": {"name": "r²SCAN+rVV10 without spin–orbit coupling or phonons, as the bare bands' conductivity masses, averaged over each edge's carriers at 300 K", "program": "The DFT code and BoltzTraP2 26.3.1", "known_error": "In our tests against HSE06 with spin–orbit coupling, r²SCAN's mean masses were 8% off for the electrons of 12 semiconductors and 13% off for the holes of nine, which were mostly too light."}, "notes": ["A carrier's mass is the harmonic mean over directions.", "The distance to the next band is the least at one k-point, among the states within 0.1 eV of the edge.", "Spin–orbit coupling on its heavy atoms can change the masses markedly.", "Coordinates of k are in the reciprocal axes of the conventional cell.", "The remaining notes are on the crystal's structure and ground state.", "The gap in r²SCAN+rVV10 is typically 20 to 30% too narrow, by our tests.", "With spin–orbit coupling a gap in r²SCAN+rVV10 is usually too narrow, so it needn't be nearer the real one than the gap without."], "caution": "Some of these results are doubtful; see the notes after them.", "values": {"electron_mass_mₑ": 1.9, "electron_masses_by_direction_mₑ": {"at 13° from the normal to the bc plane": 1.3, "at 13° from c": 2.0, "along b": 3.1}, "electron_density_of_states_mass_mₑ": 3.2, "effective_density_of_conduction_states_at_300_K_per_cm3": 1.5e+20, "conduction_bottom_at": "near k = (0.44, 0, −0.6)", "distance_to_the_next_conduction_band_eV": 0.16, "hole_mass_mₑ": 2.0, "hole_masses_by_direction_mₑ": {"along [10−1]": 1.0, "along [101]": 3.9, "along b": 4.3}, "hole_density_of_states_mass_mₑ": 9.8, "effective_density_of_valence_states_at_300_K_per_cm3": 7.7e+20, "valence_top_at": "zone-boundary point k = (0, 1, 0.5)", "distance_to_the_next_valence_band_eV": 0.0}, "structure": {"cell": {"a": 7.816, "b": 13.538, "c": 7.816, "beta": 109.48}, "sites": [["Ba", "4i", 0.2498, 0, 0.7499], ["Ba", "8j", 0.2502, 0.3334, 0.7505], ["Pt", "2a", 0, 0, 0], ["S", "2d", 0, 0.5, 0.5], ["S", "4g", 0, 0.3336, 0], ["S", "4h", 0, 0.1673, 0.5]], "relaxed_in": "r²SCAN+rVV10", "starting_structure": "a calculated one from the Alexandria database"}, "ground_state": {"method": "r²SCAN+rVV10", "program": "dft", "energy_above_hull_meV_per_atom": 32, "magnetic_order": "none"}, "notes_on_the_results": {"notes": ["HSE06 puts the valence top at zone-boundary point k = (0, 0, 0.5), so the holes' masses may differ from these.", "The interpolation failed our checks on a uniform k-mesh of 135 points, so these masses are from one of 448, with any finer points near the band edges."]}, "run_times": {"this_property": ["r²SCAN+rVV10 single point with band energies, 12 runs (12 atoms, 3×3×3 k-mesh): from 10 s (bands at 46 k-points) to 43 s (bands at 773 k-points) on 16 vCPUs (AMD EPYC), summing to 4.8 min.", "r²SCAN+rVV10 single point with band energies, 2 runs (12 atoms, 3×3×3 k-mesh, bands at 2 k-points): 9 to 10 s each on 4 vCPUs (AMD EPYC).", "BoltzTraP2, band interpolation and Boltzmann transport (12 atoms, 12 bands, 779 irreducible k-points): 30 s on 4 vCPUs (AMD EPYC).", "BoltzTraP2, band interpolation and Boltzmann transport (12 atoms, 12 bands, 2,261 irreducible k-points): 2.5 min on 32 vCPUs (AMD EPYC).", "Together these used 2.6 vCPU-hours."]}}